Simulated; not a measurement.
{"formula": "Cs2KVF6", "space_group": "R-3m", "property": "refractive index and optical absorption", "method": {"name": "r²SCAN+U by independent particles, moved to HSE06's gap, without excitons, local fields, phonons or spin–orbit coupling", "program": "dft", "known_error": "We have no test on magnets, and in our tests on 54 other crystals with direct gaps over 1.2 eV, it missed the refractive index measured below the gap by 3% on average."}, "notes": ["In a magnet one shift for all transitions is crude, and those within an ion's own shell, which colour many such crystals, are missing.", "The onsets share the error of HSE06's gap. In our tests on 44 magnetic insulators of 3d metals, HSE06 missed the measured gap, mostly an edge of absorption, by 0.7 eV on average, and was usually too wide.", "Coordinates of k are in the reciprocal axes of the conventional cell.", "The remaining notes are on the crystal's structure and ground state.", "In our tests on five chlorides and bromides, the gap in r²SCAN with a U was up to 1.5 eV too narrow. We have tested no fluoride, whose gap may be several eV too narrow.", "r²SCAN+U can choose the wrong magnetic order, or give one to a crystal that really has none.", "With a U, an order of the d orbitals can distort a crystal far more than it really does."], "caution": "The crystal's structure or ground state is in some doubt; see the notes after the results.", "values": {"refractive_index_at_long_wavelengths": 1.51, "electronic_permittivity": 2.27, "refractive_index_at_589_nm": 1.51, "abbe_number": 82, "onset_of_direct_absorption_at_1_per_μm_eV": 7.32, "onset_above_band_gap_eV": 3.65, "onset_of_direct_absorption_at_10_per_μm_eV": 7.52, "direct_absorption_at_589_nm_per_μm": 0, "efficiency_of_an_ideal_solar_cell_0.5_μm_thick_by_direct_absorption_percent": 0.1}, "structure": {"cell": {"a": 6.385, "c": 15.72}, "sites": [["Cs", "6c", 0, 0, 0.2492], ["K", "3a", 0, 0, 0], ["V", "3b", 0, 0, 0.5], ["F", "18h", 0.144, 0.856, 0.5719]], "relaxed_in": "r²SCAN+U (U = 1 eV on V)", "starting_structure": "a measured one from the Crystallography Open Database"}, "ground_state": {"method": "r²SCAN+U", "program": "dft", "energy_above_hull_meV_per_atom": 0, "magnetic_order": "ferromagnetic", "kind_of_order_is_decided_in_this_method": false}, "notes_on_the_results": {"notes": ["Every transition is moved up by 1.82 eV, which makes the least direct gap 3.72 eV, as in HSE06. The band gap in HSE06 is 3.68 eV, and without phonons nothing is absorbed between the two.", "The transition across r²SCAN+U's least direct gap, at the zone-boundary point k = (0, 0.5, 1), is forbidden or nearly so: its Kane energy 2|p|²/m is under 0.01 eV. No transition at that point up to 3.0 eV higher has a mean Kane energy of 1 eV.", "Direct absorption that is under 1 per μm, but can still matter in a thick piece, begins at the least direct gap of 3.72 eV.", "Some polarisation reaches 1 per μm at 7.31 eV, and at 7.46 eV all of them do, a spread of 0.15 eV. By axis, it is first reached at 7.46 eV across c and 7.31 eV along c. In between, the strongest absorption falls back to 0.99 per μm, at 7.42 eV.", "Up to 11 eV, the mean ε₂, smoothed, has peaks of 0.81 at 7.8 eV, 0.72 at 9.0 eV, 1.6 at 10.2 eV and 3.2 at 10.9 eV.", "The remaining notes are on the crystal's structure and ground state.", "The crystal's structure is within 0.1 Å of space group Fm-3m.", "The crystal's relaxation began in space group Fm-3m with 10 atoms in the primitive cell, and didn't keep that symmetry.", "The magnetic order is undecided, since the lowest states are too close to rank with confidence."]}, "run_times": {"this_property": ["HSE06 single point with band energies (10 atoms, 50 k-points, bands at 2 k-points, spin-polarised): 27 s on 16 vCPUs (AMD EPYC).", "r²SCAN+U single point with independent-particle optics, 2 runs (10 atoms, 6×6×6 k-mesh, spin-polarised): 32 s (1 k-point for the optics, 22 empty bands) and 11 min (42 empty bands) on 4 vCPUs (AMD EPYC).", "Together these used 53 vCPU-minutes."]}}